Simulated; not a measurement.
{"formula": "MnFeAl", "space_group": "P4/nmm", "property": "magnetic moments under pressure", "method": {"name": "r²SCAN, from cells of slightly less and more volume with the shape and atoms relaxed, at 0 K", "program": "dft", "known_error": "In our tests of r²SCAN on three strongly magnetic metals, the net moment's fall with pressure was within 12% of the measured one in two of them, but three times too small in YFe₂, and in 29 crystals whose d ln m/d ln V was 1 or more, another meta-GGA found no magnetic order in half, and typically differed by a factor of two in the rest."}, "notes": ["r²SCAN can give V, Cr or Mn moments that are too large, or that the real metal lacks, and may then make it far too soft. In one test, on ten metals in which a third or more of the atoms were of those elements and had at least 1 μB, three bulk moduli were 24 to 43% below the measured ones, and the rest within 18%.", "The remaining notes are on the crystal's structure and ground state.", "r²SCAN puts the magnetic metals Cr, Fe and Co too low in energy beside many of their compounds, so one that has been made can seem unstable, most of all where that element is among its competing phases.", "r²SCAN can give a metal moments that are too large, or that the real one lacks, and can choose the wrong order.", "r²SCAN's large moments on Mn made several metals' volumes over 5% too large in our tests."], "values": {"log_moment_slope_with_log_volume": 0.75, "hydrostatic_bulk_modulus_GPa": 103}, "structure": {"origin_choice": 2, "cell": {"a": 3.005, "c": 8.894}, "sites": [["Mn", "2c", 0.25, 0.25, 0.0848], ["Fe", "2c", 0.25, 0.25, 0.4309], ["Al", "2c", 0.25, 0.25, 0.7292]], "relaxed_in": "r²SCAN", "starting_structure": "a calculated one from the Alexandria database"}, "ground_state": {"method": "r²SCAN", "program": "dft", "energy_above_hull_meV_per_atom": 45, "magnetic_order": "antiferromagnetic"}, "notes_on_the_results": {"notes": ["With 2% less and more volume (steps of 0.02 in ln V), and the shape and atoms relaxed, in the same magnetic order, the pressure changes by +2.08 and −2.02 GPa, which is a bulk modulus of 103 GPa. Each 1% of volume changes a by 0.15% and c by 0.71%.", "The integral of the spin density's size, which is 2.22 μB per atom, changes by −1.56% when squeezed and by +1.46% when stretched, so d ln m/d ln V is 0.75."]}, "run_times": {"this_property": ["r²SCAN relaxation in a fixed cell, 7 runs (12 atoms, 512 k-points, spin-polarised): from 20 s (3 steps) to 35 s (4 steps) on 16 vCPUs (AMD EPYC), summing to 3.0 min."]}}